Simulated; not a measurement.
{"formula": "TiNiIrZn", "space_group": "I-4m2", "property": "electric field gradients and quadrupole couplings", "method": {"name": "r²SCAN", "program": "our DFT code", "known_error": "These runs use's own PAW data, which differ from the ground state's."}, "notes": ["The gradients are for atoms at rest. Vzz is the tensor's principal value of largest size. A coupling is the size of eQVzz/h, for the isotope's tabulated quadrupole moment Q (Stone, IAEA, INDC(NDS)-0833, 2021).", "Spin–orbit coupling is left out, which can move the gradients at and beside Ir. In our tests it moved some heavy elements' by next to nothing, and Bi's in Bi₂Se₃ by over half."], "caution": "Some of these results are doubtful; see the notes after them.", "structure": {"cell": {"a": 3.943, "c": 6.837}, "sites": [["Ti", "2a", 0, 0, 0], ["Ni", "2c", 0, 0.5, 0.25], ["Ir", "2d", 0, 0.5, 0.75], ["Zn", "2b", 0, 0, 0.5]], "relaxed_in": "r²SCAN", "starting_structure": "a calculated one from the Alexandria database"}, "values": {"sites": {"Ti": {"Vzz_1e21_V_per_m2": -0.63, "asymmetry": 0.0, "isotope": "49Ti", "quadrupole_coupling_size_MHz": 3.79, "highest_NQR_line_MHz": 0.811}, "Ni": {"Vzz_1e21_V_per_m2": -0.13, "asymmetry": 0.0, "isotope": "61Ni", "quadrupole_coupling_size_MHz": 0.491, "highest_NQR_line_MHz": 0.246}, "Ir": {"Vzz_1e21_V_per_m2": 5.39, "asymmetry": 0.0, "Vzz_axis": "along c", "isotope": "191Ir", "quadrupole_coupling_size_MHz": 106, "highest_NQR_line_MHz": 53.2}, "Zn": {"Vzz_1e21_V_per_m2": -0.5, "asymmetry": 0.0, "isotope": "67Zn", "quadrupole_coupling_size_MHz": 1.46, "highest_NQR_line_MHz": 0.438}}}, "ground_state": {"method": "r²SCAN", "program": "our DFT code", "energy_above_hull_meV_per_atom": 0, "magnetic_order": "none"}, "notes_on_the_results": {"notes": ["By Löwdin's projections in our DFT code, Ir's d orbitals hold 8.23 electrons, and dxy + dx²−y² − (dxz + dyz)/2 − dz² is 0.00, with z along the axis of Vzz. These counts move charge from anions to cations, so they compare only between sites with like neighbours, and to about 0.03 electron. A positive imbalance makes Vzz more positive, but uneven p orbitals, which aren't counted, often outweigh it.", "The gradient at Ir is less sure than the known error says.", "The gradient at Ni is less sure than the known error says. In our repeats of gradients over 0.3 × 10²¹ V/m² that passed our other checks, our DFT code's and VASP's sizes differed by over a quarter at 17 of 48 sites of Ni, against 4% of the sites of most other elements.", "At Ti, Ni and Zn, a coarser mesh of k-points may change the gradient by up to a quarter, or by 0.04 × 10²¹ V/m² where it is small."]}, "run_times": {"this_property": ["Our DFT code, r²SCAN single point with electric field gradients (4 atoms, 19,200 k-points): 65 s on 4 vCPUs (Intel Xeon).", "Our DFT code, r²SCAN single point with electric field gradients on a coarser k-mesh as a check (4 atoms, 7,776 k-points): 1.8 min on 4 vCPUs (Intel Xeon).", "Our DFT code, r²SCAN single point (4 atoms, 3,888 k-points): 34 s on 4 vCPUs (AMD EPYC).", "Together these used 14 vCPU-minutes."]}}